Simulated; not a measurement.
{"formula": "Sn8O5(PO4)2", "space_group": "C2/m", "property": "relaxed structure and formation energy", "method": {"name": "r²SCAN", "program": "dft", "known_error": "On oxides and halides in our tests, it missed measured formation enthalpies by 0.07 eV per atom and volumes by 1% on average. Its competing phases and elements may have used any of our builds. Put on one zero, their energies agreed within 0.13 meV per atom in nine of ten, but about one magnetic run in fifty ended in another state."}, "notes": ["The values with spin–orbit coupling rest on a further run, with no atom moved. All the others leave it out.", "The hull is built from a list of measured and predicted phases of these elements, in the same method. Most of those were relaxed by a learned potential and then loosely by DFT, which in a few left the potential's cell as it was.", "A label such as Sn1 counts that element's sites, in the structure's order.", "The formation energy is relative to grey Sn, black P (measured enthalpies usually start from red P or else from white P, which lies higher) and O₂ molecules.", "Our list of phases has no other structure of this formula, so none was compared.", "The relaxed crystal is itself among the listed phases, one from the Materials Project.", "The gap in r²SCAN is typically 20 to 30% too narrow, by our tests."], "structure": {"cell": {"a": 10.56, "b": 9.958, "c": 14.407, "beta": 97.16}, "sites": [["Sn", "4i", 0.0617, 0, 0.176], ["Sn", "4i", 0.2713, 0, 0.01], ["Sn", "4i", 0.3088, 0, 0.4131], ["Sn", "4i", 0.4065, 0, 0.7864], ["Sn", "8j", 0.0825, 0.258, 0.3994], ["Sn", "8j", 0.1858, 0.2798, 0.7841], ["P", "4g", 0, 0.2534, 0], ["P", "4i", 0.1465, 0, 0.6041], ["O", "4i", 0.148, 0, 0.4967], ["O", "4i", 0.2632, 0, 0.1605], ["O", "4i", 0.2868, 0, 0.651], ["O", "8j", 0.0081, 0.3516, 0.7231], ["O", "8j", 0.0891, 0.3436, 0.9494], ["O", "8j", 0.0811, 0.127, 0.6356], ["O", "8j", 0.0793, 0.1644, 0.0729], ["O", "8j", 0.2067, 0.1447, 0.3247]], "relaxed_in": "r²SCAN", "before_relaxation": {"source": "a calculated one from the Materials Project", "space_group": "C2/m", "cell": {"a": 10.527, "b": 10.171, "c": 14.341, "beta": 98}, "sites": [["Sn", "4i", 0.0743, 0, 0.1944], ["Sn", "4i", 0.263, 0, 0.0124], ["Sn", "4i", 0.3275, 0, 0.3909], ["Sn", "4i", 0.4257, 0, 0.7845], ["Sn", "8j", 0.0836, 0.2456, 0.4036], ["Sn", "8j", 0.1881, 0.2638, 0.7941], ["P", "4g", 0, 0.2534, 0], ["P", "4i", 0.1557, 0, 0.5987], ["O", "4i", 0.148, 0, 0.49], ["O", "4i", 0.2694, 0, 0.162], ["O", "4i", 0.2992, 0, 0.6436], ["O", "8j", 0.0259, 0.3554, 0.7125], ["O", "8j", 0.079, 0.3432, 0.9396], ["O", "8j", 0.0914, 0.1256, 0.6346], ["O", "8j", 0.094, 0.167, 0.0675], ["O", "8j", 0.1932, 0.1415, 0.3094]]}}, "values": {"formation_energy_eV_per_atom": -1.708, "energy_above_hull_meV_per_atom": 28, "cohesive_energy_eV_per_atom": 4.74, "band_gap_eV": 2.28, "gap_is_direct": false, "least_direct_gap_eV": 2.61, "density_g_per_cm3": 5.39, "volume_Å3_per_atom": 16.34, "magnetic_order": "none", "formation_energy_with_spin_orbit_eV_per_atom": -1.699, "band_gap_with_spin_orbit_eV": 2.27, "least_direct_gap_with_spin_orbit_eV": 2.59, "dimensions_of_bonding": 3, "is_polar": false, "nearest_neighbours_Å": {"P–O": 1.54, "Sn–O": 2.1}, "neighbours": {"Sn1 and Sn5": "5 O (3 at 2.12 to 2.23 and 2 at 2.86 to 2.97 Å) [distorted SnO₃ trigonal pyramid]", "Sn2 and Sn6": "5 O (3 at 2.10 to 2.37 and 2 at 2.74 to 2.84 Å) [more O from 3.07 Å]", "Sn3 and Sn4": "3 O at 2.10 to 2.20 Å [SnO₃ trigonal pyramid]", "P1 and P2": "4 O at 1.54 to 1.55 Å", "O1": "1 P at 1.55 Å and 1 Sn at 2.20 Å (P–O–Sn 131°)", "O2": "4 Sn (1 at 2.17, 1 at 2.18 and 2 at 2.37 Å)", "O3": "1 P at 1.55 Å and 3 Sn (1 at 2.19 and 2 at 2.91 Å)", "O4": "3 Sn (2 at 2.10 and 1 at 2.12 Å)", "O5, O6 and O7": "1 P at 1.54 to 1.55 Å and 2 Sn (1 at 2.17 to 2.23 and 1 at 2.74 to 2.84 Å)", "O8": "4 Sn (3 at 2.12 to 2.18 and 1 at 2.86 Å)"}, "shortest_distances_of_other_pairs_Å": {"Sn–Sn": 3.44}, "lowest_mixture_of_other_formulas": [{"formula": "Sn5O2(PO4)2", "space_group": "P-1", "share_of_atoms": 0.739, "formation_energy_eV_per_atom": -1.854, "structure_is_from": "the Materials Project"}, {"formula": "SnO2", "space_group": "P4_2/mnm", "share_of_atoms": 0.196, "formation_energy_eV_per_atom": -1.869, "structure_is_from": "the Materials Project"}, {"formula": "Sn", "share_of_atoms": 0.065}], "energy_above_that_mixture_meV_per_atom": 28}, "notes_on_the_results": {"notes": ["DFT reaches this structure both by itself and after a learned potential has taken the relaxation's first steps. No distortion of lower symmetry was looked for, except any that an order of spins or orbitals brings, so the crystal may be unstable against one.", "Through its 3 to 5 O, each Sn shares a face with 0 to 1 Sn, edges with 2 to 3 Sn, and corners with 0 to 4 Sn (Sn–O–Sn 110 to 135°) and 1 to 4 P. Through its 4 O, P1 shares corners with 8 Sn. Through its 4 O, P2 shares corners with 10 Sn.", "No moments survive from a start with parallel spins.", "The band gap is indirect, from a point near k = (0, 0.67, 0.5) to Γ. The least direct gap lies at Γ. Here k is in the reciprocal axes of the conventional cell."]}, "run_times": {"relaxation_and_ground_state": ["The learned potential PET-MAD, first guess at the structure, which DFT may not use (46 atoms): 19 s on 4 vCPUs (AMD EPYC).", "r²SCAN single point, 3 runs (46 atoms): from 15 s (8 k-points) to 65 s (50 k-points) on 4 vCPUs, summing to 1.8 min.", "r²SCAN single point (46 atoms, 16 k-points, spin-polarised): 18 s on 16 vCPUs (Intel Xeon 6975P-C).", "r²SCAN relaxation, 2 runs (46 atoms): 53 s (8 k-points, 9 steps) and 1.7 min (16 k-points, 10 steps) on 4 vCPUs (Intel Xeon 6975P-C).", "r²SCAN single point with band energies, 2 runs (46 atoms, 16 k-points): 47 s (bands at 28 k-points) and 1.7 min (bands at 52 k-points) on 4 vCPUs.", "r²SCAN+SOC single point with band energies (46 atoms, 8 k-points, bands at 11 k-points): 76 s on 16 vCPUs (Intel Xeon).", "Together these used 54 vCPU-minutes."]}}